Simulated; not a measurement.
{"reaction": "RhH(PF3)4 → Rh(PF3)4 + H", "what": "Loss of H from hydridotetrakis(trifluorophosphine)rhodium as a radical, in the gas", "ligands": {"PF3": "trifluorophosphine"}, "about": "Each species is calculated as one uncharged molecule in vacuum, in its lowest form found, whatever its form in a real solid, liquid or vapour. Molecules are chosen to fill series, and some have never been made.", "method": {"program": "The DFT code, in Gaussian basis sets, with all electrons and scalar relativity (X2C).", "structures": "Shapes, conformers and spins were searched with the learned potential OrbMol-v2. The lowest few of each spin were then relaxed in PBE0-D3(BJ), which also gave the harmonic vibrations. That used x2c-TZVPPall on C and H, and the energies' basis on other atoms.", "energies": "Single points on those structures, each with a search for lower electronic states, in x2c-TZVPPall (quadruple zeta from K on) with added diffuse functions, and with no counterpoise correction. Open shells are unrestricted, and so is a singlet where that lowers it. Each species has the spin that is lowest in ωB97M-V, which is the main method. ωB97M(2) is a double hybrid. Its second-order term can fail badly for a partly filled d shell, above all in the first row.", "thermal_terms": "An ideal gas at 1 bar, of rigid rotors with PBE0-D3(BJ)'s unscaled harmonic vibrations. The entropy of modes under about 100 cm⁻¹ is damped by Grimme's formula. Only one conformer counts, so entropies and free energies of floppy molecules are rough. All the methods share these terms, and the spin–orbit shift.", "charges_and_bond_orders": "Intrinsic charges and spin populations come from the DFT code's own form of intrinsic atomic orbitals, and bond orders are Wiberg–Mayer indices in similar orbitals.", "spin_orbit_coupling": "Its shift is that of self-consistent two-component PBE0, in a triple-zeta basis with spin–orbit core potentials on heavy atoms. A light degenerate radical has its first-order lowering instead, and a free F, Cl or Br atom has its hydride's shift plus that lowering (an atom's from the DFT code's built-in PBE atom)."}, "check_against_measurements": "This reaction counts as unchecked, as the check had too few cases like it. On 30 measured transition metals' bond enthalpies (nearly all to F, Cl or methyl, and none of them to Zr or Hf), ωB97M-V is off by a mean of 18 kJ/mol (4.8%), and passes the marks that were set beforehand.", "check_of_the_search": "Of 139 random reactions that were searched again, with 2.5 times the effort and other random starts, 0 of 263 species and 2 of 32 saddles came out over 4 kJ/mol lower. The largest fall in a barrier was 41 kJ/mol (13%). The reaction enthalpies moved by a mean of 0.1 kJ/mol (0.04%). That leaves out 1 whose repeat hadn't ended.", "products_less_reactants": {"enthalpy_at_298_K_kJ_per_mol": {"ωB97M-V": 321.2, "PBE0-D3(BJ)": 306.2, "r²SCAN-D4": 309.1, "ωB97M(2)": 325.8}, "agreement": "The 4 values agree on its sign. They span 20 kJ/mol, or 6% of ωB97M-V's.", "its_parts_kJ_per_mol": {"ωB97M-V electronic energy": 336.7, "spin–orbit shift": 0.0, "PBE0-D3(BJ) zero-point energy": -22.2, "heating to 298 K": 6.7}, "PBE0-D3(BJ)_entropy_at_298_K_J_per_mol_K": 138, "ωB97M-V_Gibbs_energy_at_1_bar_kJ_per_mol": {"298 K": 280, "500 K": 252, "700 K": 223}, "D3(BJ)_dispersion's_part_of_PBE0's_value_kJ_per_mol": 4.9}, "the_broken_bond_in_PBE0-D3(BJ)": {"ligand": "H", "distances_Å": {"Rh–H": 1.593}, "bond_order": 0.52, "relaxed_force_constant_N_per_m": 243, "ligand's_intrinsic_charge_e": -0.16, "ligand's_Bader_charge_e": -0.11, "electronic_energy_to_part_the_unrelaxed_fragments_kJ_per_mol": 330, "their_relaxation_afterwards_kJ_per_mol": {"the rest": -8, "the ligand": 0}}, "ceilings_on_the_rate": {"method": "A rough ceiling, as no path was searched: the equilibrium constant, times the rate at which the two products would rejoin if every collision of hard spheres 5 Å across did so, and at most kT/h. A barrier to rejoining, a change of spin or the need to line up makes the real rate lower, perhaps by powers of ten. It's the forward rate alone, in the high-pressure limit, so a small molecule at a reactor's pressure can be far slower, and a surface far faster. The rates aren't checked against measurements, and an error of 10 kJ/mol changes one 8-fold at 300 °C. The methods share their entropies, whose error can be tenfold too, and isn't in the spread.", "200 °C": {"log10_of_the_rate_per_s": {"ωB97M-V": -17.6, "PBE0-D3(BJ)": -16.0, "r²SCAN-D4": -16.3, "ωB97M(2)": -18.2}, "spread_across_methods_in_powers_of_ten": 2.2, "in_ωB97M-V": {"set_by": "the products' parting", "ΔH_kJ_per_mol": 323, "log10_of_the_prefactor_of_exp(−ΔH/RT)_per_s": 18.0}}, "300 °C": {"log10_of_the_rate_per_s": {"ωB97M-V": -11.5, "PBE0-D3(BJ)": -10.1, "r²SCAN-D4": -10.4, "ωB97M(2)": -11.9}, "spread_across_methods_in_powers_of_ten": 1.8, "in_ωB97M-V": {"set_by": "the products' parting", "ΔH_kJ_per_mol": 324, "log10_of_the_prefactor_of_exp(−ΔH/RT)_per_s": 18.1}}, "400 °C": {"log10_of_the_rate_per_s": {"ωB97M-V": -7.1, "PBE0-D3(BJ)": -6.0, "r²SCAN-D4": -6.2, "ωB97M(2)": -7.5}, "spread_across_methods_in_powers_of_ten": 1.5, "in_ωB97M-V": {"set_by": "the products' parting", "ΔH_kJ_per_mol": 325, "log10_of_the_prefactor_of_exp(−ΔH/RT)_per_s": 18.1}}}, "species": [{"species": "RhH(PF3)4", "name": "hydridotetrakis(trifluorophosphine)rhodium", "formula": "HF12P4Rh", "spin": "singlet", "spins_tried": ["singlet", "triplet"], "starts_relaxed": {"by the learned potential": 22, "by DFT, until clearly higher": 2}, "in_PBE0-D3(BJ)": {"bonds_to_the_centre": [{"ligand": "H", "count": 1, "distances_Å": {"Rh–H": 1.593}, "bond_order": 0.52, "relaxed_force_constant_N_per_m": 243, "ligand's_intrinsic_charge_e": -0.16}, {"ligand": "PF3", "count": 1, "distances_Å": {"Rh–P": 2.226}, "bond_order": 0.6, "relaxed_force_constant_N_per_m": 206, "ligand's_intrinsic_charge_e": 0.1}, {"ligand": "PF3", "count": 3, "distances_Å": {"Rh–P": 2.211}, "bond_order": 0.58, "relaxed_force_constant_N_per_m": 189, "ligand's_intrinsic_charge_e": 0.02}], "angles_degrees": {"H–Rh–P": [81, 180], "P–Rh–P": [99, 118]}, "centre's_charge_e": {"intrinsic": 0.0, "Bader": -0.19}, "dipole_moment_D": 0.43, "highest_filled_level_eV": -7.83, "orbital_gap_eV": 6.44, "zero_point_energy_kJ_per_mol": 132.1, "entropy_at_298_K_J_per_mol_K": 629, "strongest_harmonic_infrared_bands_[cm⁻¹,km/mol]": [[505, 435], [657, 143], [865, 1075], [902, 1252], [921, 640]], "atoms_Å": "Rh 0.000 0.000 0.000; H 0.893 -0.543 -1.203; F -2.786 0.577 1.615; P -1.246 0.756 1.682; F -1.202 2.270 2.027; F -1.007 0.187 3.107; F 3.055 -0.536 1.019; P 1.989 0.575 0.775; F 2.884 1.523 -0.079; F 2.123 1.315 2.144; F -2.006 2.241 -1.338; P -0.856 1.224 -1.629; F 0.083 2.176 -2.432; F -1.501 0.505 -2.853; F -1.227 -2.789 -1.166; P -0.576 -2.132 0.089; F 0.530 -3.206 0.321; F -1.600 -2.635 1.157"}}, {"species": "Rh(PF3)4", "name": "tetrakis(trifluorophosphine)rhodium", "formula": "F12P4Rh", "spin": "doublet", "⟨S²⟩_in_ωB97M-V": 0.755, "starts_relaxed": {"by the learned potential": 16, "by DFT, until clearly higher": 3}, "in_PBE0-D3(BJ)": {"bonds_to_the_centre": [{"ligand": "PF3", "count": 4, "distances_Å": {"Rh–P": 2.213}, "bond_order": 0.65, "relaxed_force_constant_N_per_m": 170, "ligand's_intrinsic_charge_e": 0.03}], "angles_degrees": {"P–Rh–P": [98, 135]}, "centre's_charge_e": {"intrinsic": -0.11, "Bader": -0.2}, "centre's_intrinsic_spin_population": 0.35, "dipole_moment_D": 0.0, "highest_filled_level_eV": -6.53, "orbital_gap_eV": 2.39, "zero_point_energy_kJ_per_mol": 110.0, "entropy_at_298_K_J_per_mol_K": 652, "strongest_harmonic_infrared_bands_[cm⁻¹,km/mol]": [[379, 32], [500, 536], [861, 1170], [883, 55], [903, 1817]], "atoms_Å": "Rh 0.000 0.000 0.000; F 0.309 1.628 -2.816; P 0.289 0.202 -2.185; F 1.575 -0.352 -2.871; F -0.759 -0.453 -3.136; F 1.031 -3.026 -0.677; P -0.035 -2.211 0.116; F 0.154 -2.885 1.510; F -1.296 -3.008 -0.336; F -2.297 1.843 1.397; P -1.652 0.423 1.411; F -1.431 0.307 2.950; F -2.960 -0.421 1.318; F 2.890 1.493 0.215; P 1.397 1.588 0.655; F 1.153 3.075 0.255; F 1.621 1.812 2.181"}}, {"species": "H", "name": "hydrogen atom", "formula": "H", "smiles": "[H]", "spin": "doublet", "⟨S²⟩_in_ωB97M-V": 0.75}], "run_times": ["search over shapes, conformers and spins, with the learned potential OrbMol-v2, 2 runs (17 to 18 atoms): 63 to 159 s each on 4 vCPUs (AMD EPYC).", "PBE0-D3(BJ) relaxations and vibrations, in the DFT code, 2 runs (17 to 18 atoms): 401 to 1,664 s each on 16 vCPUs (AMD EPYC).", "single points in four functionals, with PBE0's charges and bond orders, in the DFT code, 2 runs (17 to 18 atoms): 90 to 104 s each on 16 vCPUs (AMD EPYC).", "PBE0-D3(BJ) relaxations and vibrations, in the DFT code (1 atoms): 4 s on 4 vCPUs (Intel Xeon).", "single points in four functionals, with PBE0's charges and bond orders, in the DFT code (1 atoms): 7 s on 4 vCPUs (Intel Xeon).", "PBE0 single points without and with spin–orbit coupling, in the DFT code, 2 runs (17 to 18 atoms): 26 to 234 s each on 8 vCPUs (AMD EPYC, Intel Xeon).", "PBE0 single points without and with spin–orbit coupling, in the DFT code (1 atoms): 3 s on 4 vCPUs (AMD EPYC).", "PBE0-D3(BJ) single points of the two unrelaxed fragments, in the DFT code (17 atoms): 27 s on 8 vCPUs (AMD EPYC)."]}